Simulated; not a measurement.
{"material": "amorphous Zr₀.₆Si₀.₄O₁.₇₁N₀.₁₉ on GaN", "family": "amorphous insulators on GaN and silicon carbide", "design": {"channel": "GaN", "host": "Zr", "guest": "Si", "share": 0.4, "nitrogen": 0.1}, "what": "one periodic stack of amorphous Zr₀.₆Si₀.₄O₁.₇₁N₀.₁₉ and GaN(0001), with two interfaces", "formula": "Ga120Zr24H18N128O77Si16", "method": "Quenched from the melt with the learned potential PET-MAD, and partly relaxed in r²SCAN with the channel's inner planes held. The barriers use this stack's line-up, HSE06 edges for the channel, and dielectric-dependent PBE0 edges for the vibrating glass. The channel is two mirrored halves, whose backs are capped with hydrogen and face each other across a gap.", "check_against_measurements": {"summary": "Barriers for holes were compared with 18 photoemission values from three groups, mostly of simple oxides on GaN. A change of insulator within one group's values was 0.63 eV off, against 1.03 eV for predicting no change, but among the metal oxides alone it was hardly better than predicting no change. Barriers for electrons failed the same check (1.6 eV off, no better than no change), and oxynitrides, the interface's own dipole and the other properties are unchecked.", "properties": {"barrier for holes": {"bar": "missed, with an error in a change of 0.63 eV, where 0.5 was allowed and predicting no change gives 1.03", "least_change_taken_as_resolved": "0.65 eV"}}, "failed": {"barrier for electrons": "an error in a change of 1.63 eV, against a bar of 0.50 and 1.60 for predicting no change"}}, "known_limit": "Against 12 measured cases on GaN and SiC, ten of this method's conduction edges were within about 0.8 eV, as often high as low. MgO's was about 3 eV too low, and that of an oxide of Al and Ti 1.5 eV too high. So a change in the barrier for electrons between insulators was no better than predicting none.", "caveats": ["By our own rule, a cell is partly crystallised if its cations' strongest Bragg peak is over half a perfect crystal's. Glassy ones have 0.15 to 0.4 of it, and some lie between.", "The hybrid's gaps of these glasses can miss those of real films by about 2 eV either way. Silica's is 9.9 eV against a measured 8.9 (Afanas'ev and Stesmans, 2000), and MgO's barriers on GaN are 2.3 eV for holes and 0.1 for electrons, against a measured 1.2 and 2.8 (Supardan and colleagues, 2019)."], "against_photoemission": "This very pair wasn't compared. In the check's ZrO₂ on GaN, the insulator's conduction edge over the channel's valence edge is 0.32 eV below one group's measured value, and the barrier for holes is 0.75 eV above one group's measured value. Nitrogen moves the valence edge, and this design may miss by another amount.", "quench_ps": 13.8, "partly_crystallised": false, "strongest_bragg_peak_of_the_cations": 0.198, "barriers_ev": {"electrons": 2.226, "holes": 0.665}, "r2scan_gap_at_one_k_point_ev": 1.933, "largest_force_left_ev_angstrom": 0.487, "structure_from_learned_potential": {"lattice_angstrom": [[9.567, 5.524, 0.0], [-9.567, 5.524, 0.0], [0.0, 0.0, 46.735]], "sites_fractional": [["Ga", 0.005, 0.5066, 0.6023], ["Ga", 0.1671, 0.8373, 0.5948], ["Ga", 0.998, 0.9972, 0.6003], ["Ga", 0.1709, 0.336, 0.5993], ["Ga", 0.3311, 0.6692, 0.6005], ["Ga", 0.3386, 0.1696, 0.6003], ["Ga", 0.501, 0.4993, 0.5979], ["Ga", 0.6692, 0.8333, 0.5989], ["Ga", 0.5014, 0.9981, 0.6009], ["Ga", 0.667, 0.3332, 0.6018], ["Ga", 0.8338, 0.6651, 0.5996], ["Ga", 0.8342, 0.1732, 0.6013], ["N", 0.1677, 0.6675, 0.5854], ["N", 0.3395, 0.005, 0.5861], ["N", 0.1681, 0.1645, 0.5878], ["N", 0.3351, 0.5054, 0.5866], ["N", 0.5006, 0.8315, 0.5871], ["N", 0.5023, 0.3315, 0.5854], ["N", 0.6682, 0.6666, 0.5857], ["N", 0.8344, 0.006, 0.5873], ["N", 0.6666, 0.1672, 0.5873], ["N", 0.8347, 0.4985, 0.5876], ["N", 0.9968, 0.8325, 0.5849], ["N", 0.0016, 0.3378, 0.5873], ["Ga", 0.1664, 0.6652, 0.5441], ["Ga", 0.3356, 0.0021, 0.5443], ["Ga", 0.1671, 0.166, 0.5451], ["Ga", 0.3336, 0.5012, 0.5446], ["Ga", 0.4997, 0.8329, 0.5449], ["Ga", 0.5007, 0.3325, 0.5443], ["Ga", 0.6671, 0.6666, 0.5443], ["Ga", 0.8337, 0.0016, 0.545], ["Ga", 0.6669, 0.1671, 0.5453], ["Ga", 0.8336, 0.4994, 0.5454], ["Ga", 0.9985, 0.833, 0.5438], ["Ga", 0.9997, 0.3341, 0.5453], ["N", 0.0, 0.5, 0.5311], ["N", 0.1667, 0.8333, 0.5311], ["N", 0.0, 0.0, 0.5311], ["N", 0.1667, 0.3333, 0.5311], ["N", 0.3333, 0.6667, 0.5311], ["N", 0.3333, 0.1667, 0.5311], ["N", 0.5, 0.5, 0.5311], ["N", 0.6667, 0.8333, 0.5311], ["N", 0.5, 0.0, 0.5311], ["N", 0.6667, 0.3333, 0.5311], ["N", 0.8333, 0.6667, 0.5311], ["N", 0.8333, 0.1667, 0.5311], ["Ga", 0.0, 0.5, 0.4892], ["Ga", 0.1667, 0.8333, 0.4892], ["Ga", 0.0, 0.0, 0.4892], ["Ga", 0.1667, 0.3333, 0.4892], ["Ga", 0.3333, 0.6667, 0.4892], ["Ga", 0.3333, 0.1667, 0.4892], ["Ga", 0.5, 0.5, 0.4892], ["Ga", 0.6667, 0.8333, 0.4892], ["Ga", 0.5, 0.0, 0.4892], ["Ga", 0.6667, 0.3333, 0.4892], ["Ga", 0.8333, 0.6667, 0.4892], ["Ga", 0.8333, 0.1667, 0.4892], ["N", 0.1667, 0.6667, 0.4755], ["N", 0.3333, 1.0, 0.4755], ["N", 0.1667, 0.1667, 0.4755], ["N", 0.3333, 0.5, 0.4755], ["N", 0.5, 0.8333, 0.4755], ["N", 0.5, 0.3333, 0.4755], ["N", 0.6667, 0.6667, 0.4755], ["N", 0.8333, 1.0, 0.4755], ["N", 0.6667, 0.1667, 0.4755], ["N", 0.8333, 0.5, 0.4755], ["N", 0.0, 0.8333, 0.4755], ["N", 1.0, 0.3333, 0.4755], ["Ga", 0.1667, 0.6667, 0.4336], ["Ga", 0.3333, 1.0, 0.4336], ["Ga", 0.1667, 0.1667, 0.4336], ["Ga", 0.3333, 0.5, 0.4336], ["Ga", 0.5, 0.8333, 0.4336], ["Ga", 0.5, 0.3333, 0.4336], ["Ga", 0.6667, 0.6667, 0.4336], ["Ga", 0.8333, 1.0, 0.4336], ["Ga", 0.6667, 0.1667, 0.4336], ["Ga", 0.8333, 0.5, 0.4336], ["Ga", 0.0, 0.8333, 0.4336], ["Ga", 1.0, 0.3333, 0.4336], ["N", 0.0, 0.5, 0.4199], ["N", 0.1667, 0.8333, 0.4199], ["N", 0.0, 0.0, 0.4199], ["N", 0.1667, 0.3333, 0.4199], ["N", 0.3333, 0.6667, 0.4199], ["N", 0.3333, 0.1667, 0.4199], ["N", 0.5, 0.5, 0.4199], ["N", 0.6667, 0.8333, 0.4199], ["N", 0.5, 0.0, 0.4199], ["N", 0.6667, 0.3333, 0.4199], ["N", 0.8333, 0.6667, 0.4199], ["N", 0.8333, 0.1667, 0.4199], ["Ga", 0.0, 0.5, 0.3781], ["Ga", 0.1667, 0.8333, 0.3781], ["Ga", 0.0, 0.0, 0.3781], ["Ga", 0.1667, 0.3333, 0.3781], ["Ga", 0.3333, 0.6667, 0.3781], ["Ga", 0.3333, 0.1667, 0.3781], ["Ga", 0.5, 0.5, 0.3781], ["Ga", 0.6667, 0.8333, 0.3781], ["Ga", 0.5, 0.0, 0.3781], ["Ga", 0.6667, 0.3333, 0.3781], ["Ga", 0.8333, 0.6667, 0.3781], ["Ga", 0.8333, 0.1667, 0.3781], ["N", 0.1667, 0.6667, 0.3644], ["N", 0.3333, 1.0, 0.3644], ["N", 0.1667, 0.1667, 0.3644], ["N", 0.3333, 0.5, 0.3644], ["N", 0.5, 0.8333, 0.3644], ["N", 0.5, 0.3333, 0.3644], ["N", 0.6667, 0.6667, 0.3644], ["N", 0.8333, 1.0, 0.3644], ["N", 0.6667, 0.1667, 0.3644], ["N", 0.8333, 0.5, 0.3644], ["N", 0.0, 0.8333, 0.3644], ["N", 1.0, 0.3333, 0.3644], ["H", 0.3333, 1.0, 0.3425], ["H", 0.1667, 0.1667, 0.3425], ["H", 0.3333, 0.5, 0.3425], ["H", 0.5, 0.8333, 0.3425], ["H", 0.6667, 0.6667, 0.3425], ["H", 0.6667, 0.1667, 0.3425], ["H", 0.8333, 0.5, 0.3425], ["H", 0.0, 0.8333, 0.3425], ["H", 1.0, 0.3333, 0.3425], ["Ga", 0.9915, 0.4951, 0.9976], ["Ga", 0.1615, 0.8328, 0.9979], ["Ga", 0.0004, 0.004, 0.0014], ["Ga", 0.1697, 0.3346, 0.9998], ["Ga", 0.3268, 0.6667, 0.9951], ["Ga", 0.3335, 0.1669, 0.0017], ["Ga", 0.5031, 0.5031, 0.9991], ["Ga", 0.6649, 0.8312, 0.0005], ["Ga", 0.501, 0.0021, 0.0023], ["Ga", 0.6668, 0.3343, 0.0025], ["Ga", 0.8346, 0.6688, 0.001], ["Ga", 0.8371, 0.1681, 0.0006], ["N", 0.1612, 0.6648, 0.0111], ["N", 0.3292, 0.997, 0.0132], ["N", 0.1695, 0.1707, 0.0149], ["N", 0.3355, 0.5053, 0.0113], ["N", 0.4928, 0.8292, 0.0128], ["N", 0.498, 0.3341, 0.0143], ["N", 0.6669, 0.6673, 0.0143], ["N", 0.8321, 0.999, 0.0145], ["N", 0.6695, 0.1692, 0.0147], ["N", 0.8325, 0.5002, 0.0148], ["N", 0.0006, 0.8362, 0.0137], ["N", 0.0041, 0.3356, 0.013], ["Ga", 0.1662, 0.6662, 0.054], ["Ga", 0.3319, 0.9989, 0.0555], ["Ga", 0.1671, 0.1676, 0.0561], ["Ga", 0.334, 0.5016, 0.0544], ["Ga", 0.4983, 0.8314, 0.055], ["Ga", 0.4997, 0.334, 0.0559], ["Ga", 0.6669, 0.6667, 0.0557], ["Ga", 0.8331, 0.9997, 0.0558], ["Ga", 0.6677, 0.1673, 0.0562], ["Ga", 0.8341, 0.5003, 0.0559], ["Ga", 0.0004, 0.8336, 0.0555], ["Ga", 0.0008, 0.3341, 0.0551], ["N", 0.0, 0.5, 0.0693], ["N", 0.1667, 0.8333, 0.0693], ["N", 0.0, 0.0, 0.0693], ["N", 0.1667, 0.3333, 0.0693], ["N", 0.3333, 0.6667, 0.0693], ["N", 0.3333, 0.1667, 0.0693], ["N", 0.5, 0.5, 0.0693], ["N", 0.6667, 0.8333, 0.0693], ["N", 0.5, 0.0, 0.0693], ["N", 0.6667, 0.3333, 0.0693], ["N", 0.8333, 0.6667, 0.0693], ["N", 0.8333, 0.1667, 0.0693], ["Ga", 0.0, 0.5, 0.1111], ["Ga", 0.1667, 0.8333, 0.1111], ["Ga", 0.0, 0.0, 0.1111], ["Ga", 0.1667, 0.3333, 0.1111], ["Ga", 0.3333, 0.6667, 0.1111], ["Ga", 0.3333, 0.1667, 0.1111], ["Ga", 0.5, 0.5, 0.1111], ["Ga", 0.6667, 0.8333, 0.1111], ["Ga", 0.5, 0.0, 0.1111], ["Ga", 0.6667, 0.3333, 0.1111], ["Ga", 0.8333, 0.6667, 0.1111], ["Ga", 0.8333, 0.1667, 0.1111], ["N", 0.1667, 0.6667, 0.1248], ["N", 0.3333, 1.0, 0.1248], ["N", 0.1667, 0.1667, 0.1248], ["N", 0.3333, 0.5, 0.1248], ["N", 0.5, 0.8333, 0.1248], ["N", 0.5, 0.3333, 0.1248], ["N", 0.6667, 0.6667, 0.1248], ["N", 0.8333, 1.0, 0.1248], ["N", 0.6667, 0.1667, 0.1248], ["N", 0.8333, 0.5, 0.1248], ["N", 0.0, 0.8333, 0.1248], ["N", 1.0, 0.3333, 0.1248], ["Ga", 0.1667, 0.6667, 0.1667], ["Ga", 0.3333, 1.0, 0.1667], ["Ga", 0.1667, 0.1667, 0.1667], ["Ga", 0.3333, 0.5, 0.1667], ["Ga", 0.5, 0.8333, 0.1667], ["Ga", 0.5, 0.3333, 0.1667], ["Ga", 0.6667, 0.6667, 0.1667], ["Ga", 0.8333, 1.0, 0.1667], ["Ga", 0.6667, 0.1667, 0.1667], ["Ga", 0.8333, 0.5, 0.1667], ["Ga", 0.0, 0.8333, 0.1667], ["Ga", 1.0, 0.3333, 0.1667], ["N", 0.0, 0.5, 0.1804], ["N", 0.1667, 0.8333, 0.1804], ["N", 0.0, 0.0, 0.1804], ["N", 0.1667, 0.3333, 0.1804], ["N", 0.3333, 0.6667, 0.1804], ["N", 0.3333, 0.1667, 0.1804], ["N", 0.5, 0.5, 0.1804], ["N", 0.6667, 0.8333, 0.1804], ["N", 0.5, 0.0, 0.1804], ["N", 0.6667, 0.3333, 0.1804], ["N", 0.8333, 0.6667, 0.1804], ["N", 0.8333, 0.1667, 0.1804], ["Ga", 0.0, 0.5, 0.2223], ["Ga", 0.1667, 0.8333, 0.2223], ["Ga", 0.0, 0.0, 0.2223], ["Ga", 0.1667, 0.3333, 0.2223], ["Ga", 0.3333, 0.6667, 0.2223], ["Ga", 0.3333, 0.1667, 0.2223], ["Ga", 0.5, 0.5, 0.2223], ["Ga", 0.6667, 0.8333, 0.2223], ["Ga", 0.5, 0.0, 0.2223], ["Ga", 0.6667, 0.3333, 0.2223], ["Ga", 0.8333, 0.6667, 0.2223], ["Ga", 0.8333, 0.1667, 0.2223], ["N", 0.1667, 0.6667, 0.236], ["N", 0.3333, 1.0, 0.236], ["N", 0.1667, 0.1667, 0.236], ["N", 0.3333, 0.5, 0.236], ["N", 0.5, 0.8333, 0.236], ["N", 0.5, 0.3333, 0.236], ["N", 0.6667, 0.6667, 0.236], ["N", 0.8333, 1.0, 0.236], ["N", 0.6667, 0.1667, 0.236], ["N", 0.8333, 0.5, 0.236], ["N", 0.0, 0.8333, 0.236], ["N", 1.0, 0.3333, 0.236], ["H", 0.3333, 1.0, 0.2578], ["H", 0.1667, 0.1667, 0.2578], ["H", 0.3333, 0.5, 0.2578], ["H", 0.5, 0.8333, 0.2578], ["H", 0.6667, 0.6667, 0.2578], ["H", 0.6667, 0.1667, 0.2578], ["H", 0.8333, 0.5, 0.2578], ["H", 0.0, 0.8333, 0.2578], ["H", 1.0, 0.3333, 0.2578], ["Zr", 0.0239, 0.3086, 0.6635], ["O", 0.513, 0.8727, 0.86], ["Zr", 0.8324, 0.8639, 0.8915], ["O", 0.8274, 0.7932, 0.7896], ["Si", 0.1688, 0.7083, 0.6517], ["N", 0.6838, 0.8775, 0.7441], ["O", 0.8214, 0.826, 0.6849], ["Si", 0.8642, 0.3156, 0.7213], ["O", 0.541, 0.5145, 0.9599], ["O", 0.49, 0.6269, 0.6794], ["O", 0.6828, 0.8165, 0.6386], ["O", 0.9578, 0.8477, 0.9196], ["Zr", 0.3143, 0.7274, 0.849], ["Zr", 0.891, 0.4213, 0.92], ["Zr", 0.6792, 0.4572, 0.7281], ["Zr", 0.2592, 0.7817, 0.9173], ["Zr", 0.3521, 0.1247, 0.8335], ["O", 0.2644, 0.1872, 0.8622], ["Si", 0.4397, 0.441, 0.8174], ["O", 0.4442, 0.9742, 0.9116], ["O", 0.7687, 0.5814, 0.7632], ["O", 0.8292, 0.5858, 0.6992], ["O", 0.9237, 0.9918, 0.8591], ["O", 0.1761, 0.8433, 0.6336], ["O", 0.8325, 0.1533, 0.9618], ["O", 0.8244, 0.6712, 0.6398], ["O", 0.4338, 0.0487, 0.6914], ["O", 0.6924, 0.2107, 0.9149], ["O", 0.4232, 0.033, 0.7952], ["N", 0.7293, 0.3035, 0.7005], ["O", 0.1354, 0.8228, 0.957], ["O", 0.3149, 0.6586, 0.8984], ["Si", 0.4584, 0.4954, 0.6997], ["O", 0.0301, 0.2599, 0.8457], ["Zr", 0.5599, 0.989, 0.8174], ["O", 0.1873, 0.0825, 0.6969], ["N", 0.5181, 0.113, 0.8482], ["O", 0.1372, 0.5301, 0.8467], ["Zr", 0.6391, 0.6861, 0.7638], ["O", 0.6449, 0.3493, 0.9624], ["Si", 0.5037, 0.341, 0.6519], ["N", 0.0303, 0.5452, 0.6432], ["O", 0.1665, 0.6177, 0.7651], ["Si", 0.9119, 0.1003, 0.8381], ["O", 0.9098, 0.412, 0.7502], ["O", 0.418, 0.2893, 0.8046], ["O", 0.702, 0.4795, 0.917], ["O", 0.5394, 0.4678, 0.845], ["O", 0.9661, 0.9511, 0.6385], ["O", 0.8908, 0.5977, 0.8148], ["Zr", 0.2459, 0.4853, 0.9246], ["Zr", 0.6773, 0.0042, 0.9426], ["O", 0.6775, 0.9911, 0.6835], ["Zr", 0.3807, 0.1442, 0.7669], ["O", 0.4375, 0.2416, 0.9041], ["O", 0.2931, 0.388, 0.702], ["N", 0.6524, 0.3312, 0.6436], ["Si", 0.6865, 0.0285, 0.7526], ["Si", 0.6788, 0.5104, 0.95], ["O", 0.1057, 0.3543, 0.7451], ["O", 0.699, 0.0701, 0.7852], ["O", 0.1966, 0.0201, 0.8039], ["O", 0.04, 0.7907, 0.7744], ["Si", 0.8254, 0.8142, 0.651], ["Si", 0.3011, 0.2504, 0.8939], ["O", 0.1677, 0.7636, 0.8251], ["O", 0.055, 0.3948, 0.7977], ["O", 0.4846, 0.4563, 0.6354], ["Si", 0.1282, 0.4008, 0.8283], ["O", 0.2904, 0.6485, 0.9546], ["Zr", 0.8443, 0.4819, 0.6695], ["O", 0.1989, 0.3207, 0.959], ["Si", 0.0668, 0.4502, 0.7651], ["Si", 0.1775, 0.1637, 0.9499], ["O", 0.5574, 0.0353, 0.7381], ["Zr", 0.0278, 0.9872, 0.7812], ["Zr", 0.5058, 0.8037, 0.6691], ["O", 0.0559, 0.4055, 0.9106], ["O", 0.6536, 0.8406, 0.9618], ["Zr", 0.8298, 0.9706, 0.7107], ["N", 0.8339, 0.6483, 0.9609], ["O", 0.5124, 0.5644, 0.7939], ["O", 0.2176, 0.1672, 0.7588], ["O", 0.8493, 0.4702, 0.8743], ["O", 0.3226, 0.1626, 0.9605], ["O", 0.5365, 0.2779, 0.7456], ["O", 0.1702, 0.3392, 0.6379], ["Zr", 0.9962, 0.6412, 0.8533], ["O", 0.3015, 0.9393, 0.743], ["O", 0.9837, 0.4077, 0.6962], ["Zr", 0.5099, 0.1754, 0.9352], ["O", 0.3333, 0.4086, 0.8984], ["O", 0.8726, 0.7175, 0.8649], ["O", 0.9808, 0.0158, 0.7395], ["O", 0.1754, 0.7838, 0.6819], ["O", 0.3678, 0.1793, 0.6425], ["O", 0.8366, 0.2127, 0.6421], ["Zr", 0.1484, 0.2202, 0.724], ["Zr", 0.6158, 0.0614, 0.8787], ["N", 0.4022, 0.7883, 0.808], ["O", 0.6561, 0.684, 0.8911], ["O", 0.1972, 0.7867, 0.8767], ["O", 0.02, 0.6483, 0.9184], ["O", 0.8202, 0.1545, 0.7325], ["O", 0.4118, 0.8131, 0.7047], ["O", 0.0384, 0.04, 0.9633], ["O", 0.991, 0.1608, 0.6914], ["O", 0.5186, 0.3913, 0.6856], ["O", 0.9489, 0.0741, 0.8056], ["Si", 0.9797, 0.743, 0.9402], ["O", 0.3152, 0.7042, 0.6417], ["Zr", 0.2442, 0.9935, 0.6716], ["Zr", 0.6399, 0.1432, 0.669], ["Zr", 0.6892, 0.5397, 0.8755], ["O", 0.5192, 0.0346, 0.9632], ["O", 0.1713, 0.1532, 0.9154], ["O", 0.9419, 0.4511, 0.9601], ["Zr", 0.2464, 0.8036, 0.7857], ["Si", 0.8874, 0.6814, 0.7872], ["O", 0.7358, 0.9817, 0.9029], ["Si", 0.4164, 0.9466, 0.72], ["N", 0.5596, 0.5534, 0.7292], ["O", 0.518, 0.9849, 0.6401], ["O", 0.7569, 0.0852, 0.8431], ["O", 0.288, 0.4281, 0.8246]]}, "structure_after_r2scan": {"lattice_angstrom": [[9.567, 5.524, 0.0], [-9.567, 5.524, 0.0], [0.0, 0.0, 46.735]], "sites_fractional": [["Ga", 0.0052, 0.5065, 0.6028], ["Ga", 0.1667, 0.8369, 0.5952], ["Ga", 0.9978, 0.9968, 0.6005], ["Ga", 0.1705, 0.3353, 0.5996], ["Ga", 0.3312, 0.669, 0.6007], ["Ga", 0.3382, 0.1692, 0.6008], ["Ga", 0.5007, 0.4989, 0.5984], ["Ga", 0.6696, 0.8332, 0.5991], ["Ga", 0.5012, 0.9982, 0.6013], ["Ga", 0.6663, 0.3327, 0.6026], ["Ga", 0.8334, 0.6644, 0.6], ["Ga", 0.8341, 0.1736, 0.602], ["N", 0.168, 0.6677, 0.5855], ["N", 0.339, 0.0047, 0.5863], ["N", 0.1681, 0.164, 0.5878], ["N", 0.3351, 0.505, 0.5867], ["N", 0.5009, 0.8317, 0.5872], ["N", 0.5019, 0.3312, 0.5856], ["N", 0.6681, 0.6661, 0.5858], ["N", 0.8346, 0.0063, 0.5874], ["N", 0.6666, 0.1671, 0.5876], ["N", 0.8344, 0.4981, 0.5879], ["N", 0.9965, 0.8319, 0.585], ["N", 0.0015, 0.3375, 0.5874], ["Ga", 0.1664, 0.6652, 0.5443], ["Ga", 0.3356, 0.0022, 0.5446], ["Ga", 0.1671, 0.166, 0.5453], ["Ga", 0.3336, 0.5012, 0.5448], ["Ga", 0.4997, 0.833, 0.545], ["Ga", 0.5007, 0.3325, 0.5446], ["Ga", 0.6671, 0.6665, 0.5444], ["Ga", 0.8338, 0.0019, 0.5452], ["Ga", 0.6669, 0.1672, 0.5456], ["Ga", 0.8335, 0.4993, 0.5456], ["Ga", 0.9984, 0.8329, 0.544], ["Ga", 0.9995, 0.3341, 0.5455], ["N", 0.0, 0.5, 0.5311], ["N", 0.1667, 0.8333, 0.5311], ["N", 0.0, 0.0, 0.5311], ["N", 0.1667, 0.3333, 0.5311], ["N", 0.3333, 0.6667, 0.5311], ["N", 0.3333, 0.1667, 0.5311], ["N", 0.5, 0.5, 0.5311], ["N", 0.6667, 0.8333, 0.5311], ["N", 0.5, 0.0, 0.5311], ["N", 0.6667, 0.3333, 0.5311], ["N", 0.8333, 0.6667, 0.5311], ["N", 0.8333, 0.1667, 0.5311], ["Ga", 0.0, 0.5, 0.4892], ["Ga", 0.1667, 0.8333, 0.4892], ["Ga", 0.0, 0.0, 0.4892], ["Ga", 0.1667, 0.3333, 0.4892], ["Ga", 0.3333, 0.6667, 0.4892], ["Ga", 0.3333, 0.1667, 0.4892], ["Ga", 0.5, 0.5, 0.4892], ["Ga", 0.6667, 0.8333, 0.4892], ["Ga", 0.5, 0.0, 0.4892], ["Ga", 0.6667, 0.3333, 0.4892], ["Ga", 0.8333, 0.6667, 0.4892], ["Ga", 0.8333, 0.1667, 0.4892], ["N", 0.1667, 0.6667, 0.4755], ["N", 0.3333, 1.0, 0.4755], ["N", 0.1667, 0.1667, 0.4755], ["N", 0.3333, 0.5, 0.4755], ["N", 0.5, 0.8333, 0.4755], ["N", 0.5, 0.3333, 0.4755], ["N", 0.6667, 0.6667, 0.4755], ["N", 0.8333, 1.0, 0.4755], ["N", 0.6667, 0.1667, 0.4755], ["N", 0.8333, 0.5, 0.4755], ["N", 0.0, 0.8333, 0.4755], ["N", 1.0, 0.3333, 0.4755], ["Ga", 0.1667, 0.6667, 0.4336], ["Ga", 0.3333, 1.0, 0.4336], ["Ga", 0.1667, 0.1667, 0.4336], ["Ga", 0.3333, 0.5, 0.4336], ["Ga", 0.5, 0.8333, 0.4336], ["Ga", 0.5, 0.3333, 0.4336], ["Ga", 0.6667, 0.6667, 0.4336], ["Ga", 0.8333, 1.0, 0.4336], ["Ga", 0.6667, 0.1667, 0.4336], ["Ga", 0.8333, 0.5, 0.4336], ["Ga", 0.0, 0.8333, 0.4336], ["Ga", 1.0, 0.3333, 0.4336], ["N", 0.0, 0.5, 0.4199], ["N", 0.1667, 0.8333, 0.4199], ["N", 0.0, 0.0, 0.4199], ["N", 0.1667, 0.3333, 0.4199], ["N", 0.3333, 0.6667, 0.4199], ["N", 0.3333, 0.1667, 0.4199], ["N", 0.5, 0.5, 0.4199], ["N", 0.6667, 0.8333, 0.4199], ["N", 0.5, 0.0, 0.4199], ["N", 0.6667, 0.3333, 0.4199], ["N", 0.8333, 0.6667, 0.4199], ["N", 0.8333, 0.1667, 0.4199], ["Ga", 0.0, 0.5, 0.3781], ["Ga", 0.1667, 0.8333, 0.3781], ["Ga", 0.0, 0.0, 0.3781], ["Ga", 0.1667, 0.3333, 0.3781], ["Ga", 0.3333, 0.6667, 0.3781], ["Ga", 0.3333, 0.1667, 0.3781], ["Ga", 0.5, 0.5, 0.3781], ["Ga", 0.6667, 0.8333, 0.3781], ["Ga", 0.5, 0.0, 0.3781], ["Ga", 0.6667, 0.3333, 0.3781], ["Ga", 0.8333, 0.6667, 0.3781], ["Ga", 0.8333, 0.1667, 0.3781], ["N", 0.1667, 0.6667, 0.3644], ["N", 0.3333, 1.0, 0.3644], ["N", 0.1667, 0.1667, 0.3644], ["N", 0.3333, 0.5, 0.3644], ["N", 0.5, 0.8333, 0.3644], ["N", 0.5, 0.3333, 0.3644], ["N", 0.6667, 0.6667, 0.3644], ["N", 0.8333, 1.0, 0.3644], ["N", 0.6667, 0.1667, 0.3644], ["N", 0.8333, 0.5, 0.3644], ["N", 0.0, 0.8333, 0.3644], ["N", 1.0, 0.3333, 0.3644], ["H", 0.3333, 1.0, 0.3425], ["H", 0.1667, 0.1667, 0.3425], ["H", 0.3333, 0.5, 0.3425], ["H", 0.5, 0.8333, 0.3425], ["H", 0.6667, 0.6667, 0.3425], ["H", 0.6667, 0.1667, 0.3425], ["H", 0.8333, 0.5, 0.3425], ["H", 0.0, 0.8333, 0.3425], ["H", 1.0, 0.3333, 0.3425], ["Ga", 0.9906, 0.492, 0.9974], ["Ga", 0.1616, 0.8309, 0.9985], ["Ga", 0.0002, 0.0027, 0.0019], ["Ga", 0.1695, 0.3327, 0.9995], ["Ga", 0.3267, 0.6645, 0.995], ["Ga", 0.3333, 0.1661, 0.0013], ["Ga", 0.5032, 0.5016, 0.9991], ["Ga", 0.6636, 0.83, 0.001], ["Ga", 0.5003, 0.0028, 0.0022], ["Ga", 0.6669, 0.3334, 0.0032], ["Ga", 0.8341, 0.6672, 0.0004], ["Ga", 0.8349, 0.1654, 0.0001], ["N", 0.1609, 0.6622, 0.0112], ["N", 0.3285, 0.9962, 0.0134], ["N", 0.1698, 0.17, 0.0151], ["N", 0.3354, 0.5035, 0.0113], ["N", 0.4918, 0.8294, 0.0129], ["N", 0.4977, 0.3329, 0.0145], ["N", 0.667, 0.666, 0.0143], ["N", 0.8314, 0.9973, 0.0146], ["N", 0.6693, 0.1683, 0.015], ["N", 0.8332, 0.4999, 0.0148], ["N", 0.9998, 0.834, 0.0137], ["N", 0.0033, 0.3326, 0.0128], ["Ga", 0.166, 0.6656, 0.0539], ["Ga", 0.3319, 0.999, 0.0555], ["Ga", 0.1673, 0.1678, 0.0561], ["Ga", 0.3339, 0.5013, 0.0543], ["Ga", 0.4978, 0.8316, 0.0549], ["Ga", 0.4994, 0.3337, 0.0559], ["Ga", 0.667, 0.6665, 0.0556], ["Ga", 0.8329, 0.9996, 0.0558], ["Ga", 0.6676, 0.1671, 0.0562], ["Ga", 0.8344, 0.5005, 0.0558], ["Ga", 0.0, 0.8331, 0.0554], ["Ga", 0.0007, 0.3337, 0.0549], ["N", 0.0, 0.5, 0.0693], ["N", 0.1667, 0.8333, 0.0693], ["N", 0.0, 0.0, 0.0693], ["N", 0.1667, 0.3333, 0.0693], ["N", 0.3333, 0.6667, 0.0693], ["N", 0.3333, 0.1667, 0.0693], ["N", 0.5, 0.5, 0.0693], ["N", 0.6667, 0.8333, 0.0693], ["N", 0.5, 0.0, 0.0693], ["N", 0.6667, 0.3333, 0.0693], ["N", 0.8333, 0.6667, 0.0693], ["N", 0.8333, 0.1667, 0.0693], ["Ga", 0.0, 0.5, 0.1111], ["Ga", 0.1667, 0.8333, 0.1111], ["Ga", 0.0, 0.0, 0.1111], ["Ga", 0.1667, 0.3333, 0.1111], ["Ga", 0.3333, 0.6667, 0.1111], ["Ga", 0.3333, 0.1667, 0.1111], ["Ga", 0.5, 0.5, 0.1111], ["Ga", 0.6667, 0.8333, 0.1111], ["Ga", 0.5, 0.0, 0.1111], ["Ga", 0.6667, 0.3333, 0.1111], ["Ga", 0.8333, 0.6667, 0.1111], ["Ga", 0.8333, 0.1667, 0.1111], ["N", 0.1667, 0.6667, 0.1248], ["N", 0.3333, 1.0, 0.1248], ["N", 0.1667, 0.1667, 0.1248], ["N", 0.3333, 0.5, 0.1248], ["N", 0.5, 0.8333, 0.1248], ["N", 0.5, 0.3333, 0.1248], ["N", 0.6667, 0.6667, 0.1248], ["N", 0.8333, 1.0, 0.1248], ["N", 0.6667, 0.1667, 0.1248], ["N", 0.8333, 0.5, 0.1248], ["N", 0.0, 0.8333, 0.1248], ["N", 1.0, 0.3333, 0.1248], ["Ga", 0.1667, 0.6667, 0.1667], ["Ga", 0.3333, 1.0, 0.1667], ["Ga", 0.1667, 0.1667, 0.1667], ["Ga", 0.3333, 0.5, 0.1667], ["Ga", 0.5, 0.8333, 0.1667], ["Ga", 0.5, 0.3333, 0.1667], ["Ga", 0.6667, 0.6667, 0.1667], ["Ga", 0.8333, 1.0, 0.1667], ["Ga", 0.6667, 0.1667, 0.1667], ["Ga", 0.8333, 0.5, 0.1667], ["Ga", 0.0, 0.8333, 0.1667], ["Ga", 1.0, 0.3333, 0.1667], ["N", 0.0, 0.5, 0.1804], ["N", 0.1667, 0.8333, 0.1804], ["N", 0.0, 0.0, 0.1804], ["N", 0.1667, 0.3333, 0.1804], ["N", 0.3333, 0.6667, 0.1804], ["N", 0.3333, 0.1667, 0.1804], ["N", 0.5, 0.5, 0.1804], ["N", 0.6667, 0.8333, 0.1804], ["N", 0.5, 0.0, 0.1804], ["N", 0.6667, 0.3333, 0.1804], ["N", 0.8333, 0.6667, 0.1804], ["N", 0.8333, 0.1667, 0.1804], ["Ga", 0.0, 0.5, 0.2223], ["Ga", 0.1667, 0.8333, 0.2223], ["Ga", 0.0, 0.0, 0.2223], ["Ga", 0.1667, 0.3333, 0.2223], ["Ga", 0.3333, 0.6667, 0.2223], ["Ga", 0.3333, 0.1667, 0.2223], ["Ga", 0.5, 0.5, 0.2223], ["Ga", 0.6667, 0.8333, 0.2223], ["Ga", 0.5, 0.0, 0.2223], ["Ga", 0.6667, 0.3333, 0.2223], ["Ga", 0.8333, 0.6667, 0.2223], ["Ga", 0.8333, 0.1667, 0.2223], ["N", 0.1667, 0.6667, 0.236], ["N", 0.3333, 1.0, 0.236], ["N", 0.1667, 0.1667, 0.236], ["N", 0.3333, 0.5, 0.236], ["N", 0.5, 0.8333, 0.236], ["N", 0.5, 0.3333, 0.236], ["N", 0.6667, 0.6667, 0.236], ["N", 0.8333, 1.0, 0.236], ["N", 0.6667, 0.1667, 0.236], ["N", 0.8333, 0.5, 0.236], ["N", 0.0, 0.8333, 0.236], ["N", 1.0, 0.3333, 0.236], ["H", 0.3333, 1.0, 0.2578], ["H", 0.1667, 0.1667, 0.2578], ["H", 0.3333, 0.5, 0.2578], ["H", 0.5, 0.8333, 0.2578], ["H", 0.6667, 0.6667, 0.2578], ["H", 0.6667, 0.1667, 0.2578], ["H", 0.8333, 0.5, 0.2578], ["H", 0.0, 0.8333, 0.2578], ["H", 1.0, 0.3333, 0.2578], ["Zr", 0.0257, 0.3156, 0.6633], ["O", 0.5374, 0.8461, 0.8581], ["Zr", 0.8509, 0.87, 0.8917], ["O", 0.8252, 0.7951, 0.7901], ["Si", 0.1693, 0.7054, 0.6519], ["N", 0.6878, 0.8792, 0.7439], ["O", 0.8211, 0.8244, 0.685], ["Si", 0.8623, 0.3157, 0.7215], ["O", 0.5398, 0.5113, 0.9601], ["O", 0.4982, 0.63, 0.6795], ["O", 0.6844, 0.8167, 0.6385], ["O", 0.9732, 0.8476, 0.9197], ["Zr", 0.3307, 0.7485, 0.8506], ["Zr", 0.8967, 0.4138, 0.9195], ["Zr", 0.673, 0.4506, 0.7292], ["Zr", 0.2655, 0.7737, 0.9195], ["Zr", 0.2945, 0.0325, 0.8377], ["O", 0.2489, 0.1538, 0.8621], ["Si", 0.4418, 0.4559, 0.8202], ["O", 0.4645, 0.9489, 0.9135], ["O", 0.7646, 0.5806, 0.7641], ["O", 0.827, 0.5845, 0.7003], ["O", 0.9281, 0.0048, 0.8593], ["O", 0.1748, 0.8396, 0.634], ["O", 0.8181, 0.1389, 0.9619], ["O", 0.8251, 0.6703, 0.6402], ["O", 0.4294, 0.0448, 0.6922], ["O", 0.6979, 0.2049, 0.913], ["O", 0.4161, 0.0353, 0.7971], ["N", 0.7257, 0.3032, 0.701], ["O", 0.1372, 0.8152, 0.9581], ["O", 0.3142, 0.6501, 0.8981], ["Si", 0.4578, 0.4957, 0.6996], ["O", 0.0303, 0.2743, 0.846], ["Zr", 0.5585, 0.9818, 0.8156], ["O", 0.1827, 0.0787, 0.6962], ["N", 0.4712, 0.0352, 0.8514], ["O", 0.1381, 0.5525, 0.8445], ["Zr", 0.6357, 0.686, 0.7639], ["O", 0.6454, 0.3483, 0.9635], ["Si", 0.5025, 0.3404, 0.6523], ["N", 0.0311, 0.5419, 0.6438], ["O", 0.1599, 0.6188, 0.7658], ["Si", 0.917, 0.1125, 0.8377], ["O", 0.9078, 0.4089, 0.7508], ["O", 0.4165, 0.3072, 0.808], ["O", 0.6819, 0.4549, 0.9171], ["O", 0.5474, 0.4904, 0.8472], ["O", 0.9669, 0.95, 0.6387], ["O", 0.9022, 0.6072, 0.8148], ["Zr", 0.2531, 0.4771, 0.9231], ["Zr", 0.6642, 0.9886, 0.9422], ["O", 0.6785, 0.9927, 0.6831], ["Zr", 0.388, 0.1796, 0.7754], ["O", 0.4204, 0.2061, 0.9038], ["O", 0.2911, 0.3926, 0.6999], ["N", 0.6507, 0.3303, 0.6442], ["Si", 0.6866, 0.0291, 0.7519], ["Si", 0.6766, 0.5063, 0.9495], ["O", 0.1109, 0.36, 0.7448], ["O", 0.6992, 0.0751, 0.7842], ["O", 0.1951, 0.0347, 0.801], ["O", 0.0377, 0.7959, 0.7742], ["Si", 0.8258, 0.8135, 0.6511], ["Si", 0.2916, 0.2267, 0.893], ["O", 0.1822, 0.8154, 0.8279], ["O", 0.0605, 0.3985, 0.7975], ["O", 0.486, 0.4575, 0.6358], ["Si", 0.1319, 0.4161, 0.8286], ["O", 0.2909, 0.6424, 0.9544], ["Zr", 0.8426, 0.4833, 0.6704], ["O", 0.1982, 0.3164, 0.9589], ["Si", 0.0664, 0.4511, 0.7649], ["Si", 0.1767, 0.1588, 0.9499], ["O", 0.5571, 0.0325, 0.7371], ["Zr", 0.0223, 0.9915, 0.7795], ["Zr", 0.5076, 0.8031, 0.6685], ["O", 0.0597, 0.3955, 0.911], ["O", 0.6408, 0.8288, 0.9626], ["Zr", 0.8306, 0.9736, 0.7097], ["N", 0.8336, 0.6441, 0.96], ["O", 0.5135, 0.5766, 0.7956], ["O", 0.2236, 0.1706, 0.7563], ["O", 0.8577, 0.4821, 0.8755], ["O", 0.3227, 0.1617, 0.9607], ["O", 0.5447, 0.2785, 0.7495], ["O", 0.1703, 0.3374, 0.638], ["Zr", 0.0049, 0.6489, 0.8534], ["O", 0.2953, 0.9101, 0.7431], ["O", 0.9801, 0.4104, 0.6964], ["Zr", 0.5267, 0.1851, 0.9343], ["O", 0.3327, 0.3883, 0.8979], ["O", 0.8802, 0.7273, 0.8648], ["O", 0.9819, 0.0254, 0.7387], ["O", 0.1759, 0.7793, 0.6823], ["O", 0.3667, 0.1791, 0.6428], ["O", 0.8376, 0.2151, 0.6424], ["Zr", 0.1513, 0.2251, 0.7229], ["Zr", 0.6196, 0.0349, 0.8783], ["N", 0.3918, 0.7889, 0.8077], ["O", 0.6771, 0.6885, 0.8971], ["O", 0.2006, 0.7901, 0.8795], ["O", 0.0226, 0.6383, 0.9199], ["O", 0.8202, 0.1551, 0.732], ["O", 0.4148, 0.8092, 0.7039], ["O", 0.0381, 0.0363, 0.964], ["O", 0.9901, 0.1664, 0.6909], ["O", 0.516, 0.3885, 0.6861], ["O", 0.9512, 0.082, 0.8054], ["Si", 0.984, 0.7368, 0.9403], ["O", 0.3161, 0.7022, 0.6416], ["Zr", 0.2422, 0.9899, 0.6718], ["Zr", 0.6366, 0.1429, 0.67], ["Zr", 0.6964, 0.5476, 0.8766], ["O", 0.5177, 0.0404, 0.9633], ["O", 0.1627, 0.1415, 0.9156], ["O", 0.9366, 0.4395, 0.9603], ["Zr", 0.2414, 0.8101, 0.7831], ["Si", 0.8861, 0.6845, 0.7873], ["O", 0.7403, 0.9724, 0.9039], ["Si", 0.4145, 0.9393, 0.72], ["N", 0.5514, 0.5451, 0.7302], ["O", 0.5151, 0.9853, 0.6404], ["O", 0.7586, 0.0931, 0.8427], ["O", 0.2922, 0.4461, 0.8283]]}, "definitions": "The barrier for holes is the channel's valence edge less the insulator's, and that for electrons is the insulator's conduction edge less the channel's. By our own rule, the glass's valence edge passes over one filled level for every 20 anions, which in oxides usually puts it 0.2 to 0.7 eV under the highest, and with nitrogen can put it further. Its conduction edge passes over up to as many empty levels that are spread over fewer than ten atoms.", "run_times": ["r²SCAN and HSE06 on the channel's crystal (4 atoms): 11 s on 16 vCPUs (Intel Xeon).", "melt, quench and vibrations of the glass with PET-MAD, 6 runs (102 atoms): 2,587 to 2,703 s each on 4 vCPUs (AMD EPYC).", "r²SCAN relaxation of the glass in the DFT code, 6 runs (102 atoms): 166 to 780 s each on 16 vCPUs (AMD EPYC, Intel Xeon).", "levels of the glass in the DFT code, once with HSE06 and twice with dielectric-dependent PBE0, 6 runs (102 atoms): 200 to 334 s each on 16 vCPUs (AMD EPYC, Intel Xeon).", "melt and quench of the insulator on the channel with PET-MAD, 10 runs (293 atoms): 1,430 to 2,795 s each on 16 vCPUs (AMD EPYC, Intel Xeon).", "r²SCAN relaxation of the stack in the DFT code, 10 runs (383 atoms): 269 to 546 s each on 16 vCPUs (AMD EPYC, Intel Xeon)."]}